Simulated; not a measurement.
{"what": "Modifying a surface, as before an etch: N replaced by 3 F, on AlN(10-10), with one F on each top Al and one H on each top N", "coverage": "2 exchanges in the cell, which is 2.2 per nm², or 1/3 for each (1×1) cell of the unreconstructed face", "series": "The coverage changes, through 1, 2, 3, 4 and 6 in the cell.", "method": "Plane-wave PAW DFT in our DFT code, with a smooth cutoff centred on 570 eV, a Γ-centred 2×2 mesh, a dipole correction, and Gaussian smearing of 0.02 eV, extrapolated to zero. Slabs and gases were relaxed in r²SCAN+rVV10. RPBE, rev-vdW-DF2 and HSE06 are single points on the r²SCAN+rVV10 structures and lattice, and of those only rev-vdW-DF2 has dispersion. The cell keeps the untreated lattice, so a modified layer can be strained. Energies have no zero-point, thermal or spin–orbit terms, and none is a barrier. Each slab's energy had a search for lower electronic states, spin-polarised ones included (a lighter one in HSE06). Each gas is the lowest of a few shapes, in each functional's own lowest spin, which needn't be the measured ground state.", "starting_surface": "Al₄₈F₁₂H₁₂N₄₈, over 92.6 Å². The slab was cut from the bulk crystal, with 4 bilayers and the same ending on its back. That and the lowest 2 bilayers are held. The best arrangements from annealing with the learned potential PET-MAD-S were at most 0.01 eV lower in DFT.", "search": "Basin hopping with short anneals, on the learned potentials PET-MAD-XS and PET-MAD-S (1.6), which have no spin, tried 6,358 structures, with the added atoms on the surface, in its bonds and beneath it. From the lowest, 400 more were tried on another learned potential. The lowest structures on like materials and at a neighbouring coverage (after a further search) were also tried here, first on a learned potential. The structure shown was missed by this coverage's own search, and found by a further search from a neighbouring coverage's lowest. The surface's own atoms could move, but none was added or lost beyond the exchange, which fixes only the net composition. A structure didn't count if a molecule had come off, if two like added atoms had bonded, if one lay among the held atoms, or if it stood over 6 Å above the starting top. DFT calculated 28 of them and relaxed 16, with PET-MAD-S choosing the optimiser's steps. The lowest in this cell needn't be the real surface's form, nor one that it can reach.", "known_errors": "This surface's values haven't been checked against measurements. On elemental metals, r²SCAN+rVV10 overbound 14 measured adatoms by a mean 12% of their bonds (0.41 eV), and RPBE erred by 5%. Against nine measured enthalpies of reactions among main-group gases, the bare electronic energies were off by a mean 2% (0.16 eV) in r²SCAN+rVV10, 8% in RPBE, 5% in rev-vdW-DF2 and 2% in HSE06. Against four of tungsten's fluorides, which also lack spin–orbit coupling, r²SCAN+rVV10 overbound by a mean 7% (0.9 eV). Removal energies haven't been checked against measurements, and aren't etch rates. They can jump by several eV between coverages, with how well the hole heals. Of about 1,600 whose remaining atoms another calculation also reached, a fifth were over 10% lower with the rest in its lowest known form. RPBE's removal energies can be far below the others'. In one test each on Si, TiN and HfO₂, relaxing the slabs in RPBE at its own volume raised them by 1, 5 and 19% (up to 0.65 eV), which closed under a fifth of that difference. A second search, twice as hard and from another seed, ended over 0.05 eV a cell above or below the first in 3 of 78 plain overlayers, and in 33 of 76 rebuilt layers. Those 33 differed by a median 3% of the mean reaction energy (0.04 eV), and four by over 10%. On the same structures and one k-point, VASP differed from our DFT code by a mean 0.7% in both 173 reaction energies (0.01 eV) and 100 removal energies (0.03 eV). Lower structures can still have been missed. A rebuilt layer's shift of levels depends on the structure that its search ended in, which all the methods share. In 76 such layers a second search moved it by a mean 22% (0.24 eV) in r²SCAN+rVV10, and by up to 2 eV, with a change of sign. It moved 78 plain overlayers' shifts by a mean 4%, and seven of those by 0.05 to 0.5 eV.", "lowest_structure_in_r²SCAN+rVV10": "Back bonds broken in the cell, besides those of the atoms that were exchanged: 2. Added atoms that lie beneath a neighbour: 1. Atoms other than H, N, O, S and halogens that lie over 1.2 Å from the starting places that they best match: 2 Al (up to 5.0 Å; 2 lifted by over 1.5 Å, and at most 2.5).", "reaction_energies_eV (negative is downhill)": [{"reaction": "N(surface) + 3 HF(g) → 3 F(surface) + NH₃(g)", "mean_from_the_starting_surface": {"r²SCAN+rVV10": -3.1, "RPBE": -2.19, "rev-vdW-DF2": -2.68, "HSE06": -2.55}, "methods_on_its_sign": "they agree", "mean_from_1_to_2_in_the_cell": {"r²SCAN+rVV10": -3.83, "RPBE": -2.55, "rev-vdW-DF2": -3.28, "HSE06": -3.13}}, {"reaction": "N(surface) + 3/2 F₂(g) → 3 F(surface) + 1/2 N₂(g)", "mean_from_the_starting_surface": {"r²SCAN+rVV10": -10.54, "RPBE": -9.48, "rev-vdW-DF2": -9.97, "HSE06": -10.16}, "methods_on_its_sign": "they agree"}], "taking_off_an_atom": {"about": "The energy to take one atom of the surface into the gas, alone or with ligands from within 5 Å. PET-MAD-S ranked up to 12 unlike atoms that have enough within that reach, mostly with only their own and the nearest others, and DFT relaxed what the easiest of those left behind. That had no further search, so each value is an upper bound on its reaction's energy in this cell. A lone atom was taken from a modified site. Bonds and moves are net changes, since a like atom can drop into the hole. Only these products were tried.", "from_this_surface": [{"leaves_as": "AlF₃(g)", "its_unpaired_electrons_in_r²SCAN+rVV10": 0, "energy_eV": {"r²SCAN+rVV10": 2.88, "RPBE": 1.3, "rev-vdW-DF2": 2.33, "HSE06": 2.16}, "methods_on_the_sign": "they agree", "bonds_cut": {"Al–F": 6}, "net_bonds_gained_by_the_rest": {"Al–F": 1}, "its_ligands": "It had 3 of its 3 ligands, but by the net change it left 1 of those behind, and took 1 from other atoms.", "atoms_tried": 6, "largest_move_of_the_rest_Å": 1.1, "with_the_rest_in_its_lowest_known_form": {"about": "Another calculation reached a lower structure of the remaining atoms, by taking AlF₃ off the surface with N replaced by 3 F (2 in the cell), in another structure of that surface. Getting there from this one may take several hops, which weren't calculated.", "energy_eV": {"r²SCAN+rVV10": 2.65, "RPBE": 1.56, "rev-vdW-DF2": 2.22, "HSE06": 2.15}}}]}, "the_modified_layer": {"about": "All in r²SCAN+rVV10, as means over each group. For the surface's own atoms, two numbers are the values before and after the modification. Bonds are judged by distance. A back bond joins two of the starting surface's atoms, other than H and terminal groups, and counts as broken once it's 25% longer or another atom has gone into it. ICOHP (more negative for a stronger covalent bond, and not a bond energy) and the bond order ICOBI come from our DFT code's own, still provisional projection, and compare only between bonds of the same elements. Bader's charges are left out where their basins are in doubt. Löwdin's depend on the projection, and show only trends. The starting surface already has atoms like the added ones, so which count as added, here and in the structure, goes only by matching their places, and differs from the net change. That also counts any contact that has only slipped across our limit for a bond, with hardly a move.", "added_atoms": [{"atoms": "3 F, bonded to 2 Al", "height_over_those_Å": 0.78, "Bader_charge_e": -0.92, "Löwdin_charge_e": -0.46, "F–Al": {"length_Å": 1.828, "range_Å": [1.8, 1.9], "ICOHP_eV": -5.04, "ICOBI": 0.37}}, {"atoms": "2 F, bonded to 1 Al", "height_over_those_Å": 1.12, "Bader_charge_e": -0.87, "Löwdin_charge_e": -0.53, "F–Al": {"length_Å": 1.647, "ICOHP_eV": -7.53, "ICOBI": 0.63}}, {"atoms": "1 F, bonded to 2 Al, with at least one of those over 0.6 Å above it", "height_over_those_Å": 0.34, "Bader_charge_e": -0.9, "Löwdin_charge_e": -0.49, "F–Al": {"length_Å": 1.869, "range_Å": [1.81, 1.92], "ICOHP_eV": -4.54, "ICOBI": 0.33}}], "net_change_in_the_count_of_F_atoms, by_their_bonds_to_atoms_other_than_H": {"F with 1": -1, "F with 2": 7}, "lowest_and_highest_added_atom_over_the_starting_top_Å": [-2.72, 2.57], "mean_distance_to_the_nearest_like_added_atom_Å": {"F": 2.93}, "the_surface's_atoms": [{"atoms": "5 Al, bonded to 1 F of the added atoms", "rise_Å": 0.02, "Bader_charge_e": [2.51, 2.53], "change_of_Löwdin_charge_e": 0.07, "back_bonds_an_atom": {"before": 3.8, "kept": 3.0, "lost_in_the_exchange": 0.8}, "kept_back_bonds": {"to": "N", "length_Å": [1.886, 1.878], "ICOHP_eV": [-5.58, -5.75], "ICOBI": [0.598, 0.622]}}, {"atoms": "1 lifted Al, bonded to 1 F of the added atoms", "rise_Å": 1.59, "Bader_charge_e": [2.53, 2.59], "change_of_Löwdin_charge_e": 0.21, "back_bonds_an_atom": {"before": 3.0, "kept": 1.0, "broken": 1.0, "lost_in_the_exchange": 1.0}, "kept_back_bonds": {"to": "N", "length_Å": [1.893, 1.803], "ICOHP_eV": [-5.49, -6.31], "ICOBI": [0.567, 0.694]}}, {"atoms": "1 Al, bonded to 2 F of the added atoms", "rise_Å": 0.31, "Bader_charge_e": [2.53, 2.58], "change_of_Löwdin_charge_e": 0.0, "back_bonds_an_atom": {"before": 3.0, "kept": 3.0}, "kept_back_bonds": {"to": "N", "length_Å": [1.889, 1.996], "ICOHP_eV": [-5.44, -4.7], "ICOBI": [0.576, 0.482]}}, {"atoms": "1 lifted Al, bonded to 2 F of the added atoms", "rise_Å": 2.54, "Bader_charge_e": [2.53, 2.63], "change_of_Löwdin_charge_e": 0.35, "back_bonds_an_atom": {"before": 3.0, "kept": 0.0, "broken": 1.0, "lost_in_the_exchange": 2.0}}], "broken_back_bonds_in_the_cell": 2}, "levels_eV": {"about": "The edges are the highest filled and lowest empty levels on the mesh, from the vacuum over the top face. The whole slab's are often states of its untreated back, so the upper half's take only levels with a third or more of their weight above about the starting slab's middle, and can jump by 1 eV or more as a level crosses that share. They are a thin slab's, which may be surface states, and aren't the bulk's ionisation energy or electron affinity.", "edges": {"r²SCAN+rVV10": {"before": {"whole_slab": [-8.54, -3.28], "upper_half": [-8.54, -3.28]}, "after": {"whole_slab": [-7.84, -3.57], "upper_half": [-7.84, -3.57]}}, "HSE06": {"before": {"whole_slab": [-9.17, -3.14], "upper_half": [-9.17, -3.14]}, "after": {"whole_slab": [-8.52, -3.44], "upper_half": [-8.52, -3.44]}}}, "rise_of_the_vacuum_level_over_the_held_atoms'_potential": {"r²SCAN+rVV10": 0.26, "RPBE": 0.26, "rev-vdW-DF2": 0.27, "HSE06": 0.29}}, "other_structures": {"others_that_r²SCAN+rVV10_relaxed_to_within_0.01_to_0.2_eV_a_cell": 0, "some_with_other_sites_or_bonds (which needn't be the next lowest)": [{"r²SCAN+rVV10_energy_above_this_one_eV_a_cell": 0.54, "added_atoms": "5 F bonded to 2 Al; 1 F bonded to 1 Al. Broken bonds of the surface's own: 1."}, {"r²SCAN+rVV10_energy_above_this_one_eV_a_cell": 1.06, "added_atoms": "5 F bonded to 2 Al; 1 F bonded to 1 Al. Broken bonds of the surface's own: 0."}]}, "structure": {"about": "Relaxed in r²SCAN+rVV10, in Cartesian Å, and without its 60 deepest atoms.", "cell": [[10.556, 0.0, 0.0], [-4.685, 8.773, 0.0], [0.0, 0.0, 32.0]], "added": ["F 7.21 5.95 16.65", "F 0.91 4.74 14.77", "F 6.35 6.87 14.29", "F 4.19 5.46 13.95", "F 7.14 3.08 12.11", "F -0.81 1.54 11.36"], "others": ["F -1.77 4.44 15.17", "Al -3.05 5.71 15.06", "F -1.85 6.79 14.20", "Al -0.42 3.97 14.12", "F 0.92 8.27 14.11", "F -0.32 2.29 14.10", "F 3.03 3.23 14.00", "F 6.63 4.63 13.95", "H 1.47 0.53 13.45", "H 1.85 6.36 13.43", "H 4.26 1.99 13.39", "H 4.54 7.92 13.39", "Al 5.59 5.86 12.84", "Al 3.08 4.44 12.80", "Al 0.60 8.72 12.54", "Al -2.13 7.26 12.51", "N 1.68 0.21 12.50", "N -0.79 4.62 12.48", "N 2.03 6.02 12.48", "N 4.48 1.63 12.46", "N 4.73 7.60 12.43", "H 1.10 3.14 12.10", "H 7.45 0.81 12.09", "Al 0.35 5.78 11.68", "N 7.25 6.07 11.68", "Al 2.77 1.51 11.66", "N 4.65 4.59 11.65", "N -0.50 7.51 11.64", "Al -4.64 8.72 11.62", "Al -2.32 4.45 11.61", "Al 3.11 7.28 11.61", "N 1.98 3.20 11.59", "N 6.87 0.15 11.56", "Al 5.44 2.95 11.56", "Al 4.31 5.11 9.88", "Al 7.02 6.57 9.87", "N 3.02 0.94 9.86", "Al -0.77 8.03 9.85", "Al 1.58 3.69 9.84", "N -4.40 8.26 9.84", "N 0.66 5.34 9.84", "N 3.41 6.78 9.83", "N 8.48 3.86 9.83", "N 5.75 2.40 9.80", "Al 6.64 0.74 9.79", "Al -1.18 2.24 9.74", "N -1.88 6.79 8.95", "Al 1.39 0.73 8.95", "Al 4.51 8.03 8.94", "Al 1.76 6.57 8.94", "Al -0.97 5.13 8.94", "N 0.48 2.41 8.94", "N 8.30 0.94 8.94", "N 5.95 5.34 8.93", "Al 4.09 2.19 8.93", "N 3.22 3.87 8.93", "N 0.87 8.25 8.93", "Al 6.83 3.67 8.93"]}, "run_times": ["r²SCAN+rVV10 relaxation of the starting surface in our DFT code, with other functionals' single points (120 atoms): 340 s on 16 vCPUs (AMD EPYC).", "r²SCAN+rVV10 relaxations of a gas in our DFT code, with other functionals' single points, 5 runs (2 to 4 atoms): 56 to 1,851 s each on 8 vCPUs (AMD EPYC).", "relaxations with the treatment undone, on the learned potential PET-MAD-S (1.6): 135 s on 16 vCPUs (AMD EPYC 9755).", "HSE06 single points in our DFT code, from r²SCAN+rVV10's states (120 atoms): 634 s on 32 vCPUs (AMD EPYC 9755).", "basin hopping on the learned potentials PET-MAD-XS and PET-MAD-S (1.6), 6 runs (124 atoms): 1,510 to 3,018 s each on 16 vCPUs (AMD EPYC, Intel Xeon).", "random changes to structures, with no calculation, 2 runs: 8 s each on 4 vCPUs (Intel Xeon).", "relaxations with a learned potential, and not DFT, 7 runs (124 atoms): 1 to 33 s each on one shared H100.", "r²SCAN+rVV10 relaxations of a coverage's candidates in our DFT code, with other functionals' single points, 3 runs (124 atoms): 429 to 1,569 s each on 16 vCPUs (AMD EPYC, Intel Xeon 6975P-C).", "r²SCAN+rVV10 relaxations of the surfaces that products leave behind, in our DFT code, with other functionals' single points (120 atoms): 620 s on 16 vCPUs (Intel Xeon 6975P-C).", "HSE06 single points in our DFT code, from r²SCAN+rVV10's states (124 atoms): 41 s on one H100."]}